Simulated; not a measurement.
{"step": "SiBr2Cl* → SiBrCl* + Br*", "face": "hexagonal MoSi₂(10-11)", "about": "Part of a network of reactions for the thermal atomic layer deposition of MoSi2 on itself. The slab was cut from the crystal at rev-vdW-DF2's lattice (a = 4.612, c = 6.600 Å), and is 6.8 Å thick, with its lowest 45% of atoms held and Si outermost. In rev-vdW-DF2 it had the lowest surface energy, by only 0.7%, of 24 endings of 6 low-index faces that aren't polar, each in its smallest cell, at chemical potentials midway between those of the film's equilibria with its two neighbouring solids. In rev-vdW-DF2's tests of this slab with Cl, CO and an adatom, a finer k-mesh than the energies' moved an energy of adsorption by up to 0.02 eV (1.5%), a wider cell (where the site was the same) by 0.02 eV (1.3%), and more held layers by 0.03 eV (2.0%), where the percentages are of those energies' mean size. The solid MoSi2 of a cycle's reactions is the usual form, against which this one's static energy is +0.028 eV an atom in rev-vdW-DF2. The film is taken to be this form of the crystal, though it may grow in another, or be amorphous.", "method": "Plane-wave PAW DFT in our DFT code. rev-vdW-DF2 made the structures and vibrations, from starts that learned potentials proposed, and r²SCAN+rVV10, optB88-vdW and RPBE are single points on those structures. optB88-vdW is close kin to rev-vdW-DF2, so their agreement shows little, and RPBE has no dispersion, so it binds large fragments too weakly. A star marks what is adsorbed. Each fragment is alone in its cell on a clean face, where a film that grows is crowded and rough. Energies are electronic, with no zero-point energy unless they say so. The slab is Mo18Si42, with its lowest 27 atoms held, in a cell of 1.07 nm² by 22.5 Å, with a dipole correction. Its k-mesh is 2×2 shifted for structures and 3×3 for energies, which are extrapolated from a Gaussian smearing of 0.2 eV. Each energy had a search for lower electronic states. rev-vdW-DF2's also tested for a magnet, and the other methods have spin only where it found one. Wavenumbers are with the slab held still, so by the reduced mass the stretch of a bond to one of its atoms is too low, by up to about half where that atom is much the lighter. Reactants and products are each at their lowest found, and apart, from runs that aren't among those timed here. Atoms count as bonded within 1.22 times the sum of their covalent radii plus 0.1 Å, and hollows of different stacking aren't told apart.", "search": "The learned potential PET-MAD began 18 scans and 40 guesses with the bonds half made, and refined the lowest, which it also tried at 24 other places. Another learned potential climbed from 32 copies of the lowest tops. DFT tried 1 of the lowest paths, and a lower one may exist. Moves between sites and conformers are taken to be faster than the step. One calculator jumped between all these structures, which is the likely cause of any warning on its trajectory's energy.", "known_errors": ["Against 15 barriers of small molecules on Ru, Rh, Ir and NiAl, derived from measurements (three are those of functionals that match molecular beams, one of them RPBE), the mean absolute error was 0.41 eV (46% of the mean size) in rev-vdW-DF2, 0.50 (55%) in r²SCAN+rVV10, 0.35 (39%) in optB88-vdW and 0.16 (18%) in RPBE. On average rev-vdW-DF2 put the 7 from the gas 0.56 eV (77%) too low, the 5 splittings on the surface 0.29 eV (31%) too low and the 3 recombinations 0.28 eV (22%) too high. In rev-vdW-DF2, 29 differences between them of over 0.2 eV (0.87 on average) were 58% off, and 86% had the right sign. So rev-vdW-DF2 missed our pass mark (0.2 eV and 25%, with differences under 50% off and 85% right in sign). RPBE met it. Trends between faces are barely tested. No measured case had a halogen, a precursor or a large ligand, or was on Mo or a silicide.", "A random 162 steps were searched again on PET-MAD alone, about three times as hard and from another seed. In rev-vdW-DF2 its top was over 0.1 eV lower (about 14% of a typical barrier) in 24, and that much higher in 11. Only 10 of the lower ones were converged saddles that lead to the products, and those were at most 0.5 eV lower.", "As a test of the program alone, VASP made r²SCAN+rVV10 single points on the same structures for 1099 steps of smaller fragments without spin. Its barriers differed from our DFT code's by a mean 0.004 eV (0.6% of their mean size), and by at most 0.03."], "outcome": "The top is a saddle that was converged on DFT's forces, with a negative curvature along its mode. DFT relaxations from its two sides gave the structures before and after it. Those could stop at 0.05 eV/Å, so either may be a shelf and no true minimum.", "top_above_the_reactants_eV": {"rev-vdW-DF2": 0.13, "r²SCAN+rVV10": 0.18, "optB88-vdW": 0.14, "RPBE": 0.11, "range": "0.07 eV, 50% of their mean size (0.05 eV without RPBE)"}, "reaction_energy_eV": {"rev-vdW-DF2": -0.94, "r²SCAN+rVV10": -0.99, "optB88-vdW": -0.91, "RPBE": -0.89, "range": "0.10 eV, 11% of their mean size (0.08 eV without RPBE)", "signs": "agree"}, "rates": {"about": "By transition-state theory, at kT/h over the highest in free energy of the top and the two sides, with no tunnelling, diffusion or count of equivalent paths. Where two fragments meet, a constant is per site, and is to be multiplied by both coverages. The adsorbate's atoms vibrate harmonically on a rigid slab, with imaginary modes and those under 50 cm⁻¹ raised to that, which understates the entropy of what is loosely bound.", "°C": [200, 300, 400], "forward": {"rev-vdW-DF2_zero_point_change_to_the_top_eV": -0.02, "rev-vdW-DF2_prefactor_over_the_top_at_300_°C_per_s": "5.4e+12", "log10_rate_constant_per_s": {"rev-vdW-DF2": [11.5, 11.7, 11.9], "r²SCAN+rVV10": [11.0, 11.3, 11.5], "optB88-vdW": [11.4, 11.6, 11.8], "RPBE": [11.7, 11.9, 12.1], "range": [0.7, 0.6, 0.6], "range_without_RPBE": [0.5, 0.4, 0.4]}}, "backward": {"rev-vdW-DF2_zero_point_change_to_the_top_eV": -0.01, "rev-vdW-DF2_prefactor_over_the_top_at_300_°C_per_s": "7.6e+12", "log10_rate_constant_per_s": {"rev-vdW-DF2": [1.6, 3.6, 5.0], "r²SCAN+rVV10": [0.6, 2.7, 4.3], "optB88-vdW": [1.8, 3.8, 5.2], "RPBE": [2.3, 4.2, 5.5], "range": [1.7, 1.5, 1.2], "range_without_RPBE": [1.2, 1.1, 0.9]}}}, "in_rev-vdW-DF2": {"apart": {"SiBr2Cl*": "Si to 1 Si; Br to 1 Mo and 1 Si", "Br*": "Br to 1 Mo and 1 Si", "SiBrCl*": "Si to 1 Mo and 1 Si"}, "along_the_path": {"before": {"eV_against_the_top_on_the_structures_mesh": -0.13, "parting_Si2–Br3_Å": 2.44, "bonded": "Si to 1 Si; Br to 1 Mo and 1 Si"}, "top": {"eV_against_the_top_on_the_structures_mesh": 0.0, "parting_Si2–Br3_Å": 2.91, "bonded": "Si to 1 Si; Br to 1 Mo and 1 Si"}, "after": {"eV_against_the_top_on_the_structures_mesh": -0.59, "parting_Si2–Br3_Å": 4.04, "bonded": "Si to 2 Si; Br to 1 Mo and 1 Si"}}, "at_the_top": {"bonds_to_the_slab_Å": {"Si2–Si(s)": [2.33], "Br3–Si(s)": [2.52], "Br3–Mo(s)": [2.8]}, "own_bonds_Å": {"Cl1–Si2": 2.07, "Si2–Br4": 2.23}, "bader_charge_e": -0.57, "bader_charges_e": {"Cl1": -0.72, "Si2": 1.25, "Br3": -0.51, "Br4": -0.6}, "work_function_eV": {"clean": 5.07, "with_it": 4.84}, "d_band_centre_of_the_bonded_atoms_when_clean_eV": -0.1, "largest_move_of_a_slab_atom_Å": 0.91, "wavenumbers_cm-1": "115i 35 42 59 84 92 100 109 135 180 443 512", "structure_Å": "Cl1 0.00 0.00 2.96; Si2 1.54 0.37 1.63; Br3 1.09 3.23 1.33; Br4 3.38 0.60 2.87; Si(s) 1.07 0.10 -0.64; Mo(s) 1.86 4.22 -1.18; Si(s) -1.10 2.63 0.21"}}, "doubts": ["Some of these results are doubtful; see the notes after them."], "notes_on_the_results": {"doubts": ["SiBr2Cl* moves an atom of the slab by 1.11 Å, so it doesn't simply lie on the face as that was cut.", "Br* moves an atom of the slab by 0.8 Å, so it doesn't simply lie on the face as that was cut.", "The top moves an atom of the slab by 0.91 Å, so it doesn't simply lie on the face as that was cut."]}, "run_times": ["a search for a fragment's poses with the learned potential PET-MAD (64 atoms): 247 s on 16 vCPUs (AMD EPYC).", "a search for a step's saddles with the learned potential PET-MAD (64 atoms): 623 s on 16 vCPUs (Intel Xeon).", "rev-vdW-DF2 search for a saddle and its ends in our DFT code, with the learned potential PET-MAD choosing the steps (64 atoms): 213 s on 16 vCPUs (AMD EPYC).", "rev-vdW-DF2 relaxation of a slab in our DFT code (60 atoms): 35 s on 16 vCPUs (Intel Xeon).", "rev-vdW-DF2 single point on a slab in our DFT code, with a search for lower electronic states, 3 runs (60 to 64 atoms): 17 to 202 s each on 16 vCPUs (AMD EPYC, Intel Xeon).", "r²SCAN+rVV10 single point on a slab in our DFT code, with a search for lower electronic states, 2 runs (60 to 64 atoms): 61 to 68 s each on 16 vCPUs (AMD EPYC).", "optB88-vdW single point on a slab in our DFT code, with a search for lower electronic states, 2 runs (60 to 64 atoms): 29 to 101 s each on 16 vCPUs (AMD EPYC, Intel Xeon).", "RPBE single point on a slab in our DFT code, with a search for lower electronic states, 2 runs (60 to 64 atoms): 19 to 34 s each on 16 vCPUs (AMD EPYC, Intel Xeon).", "searches for saddles and their ends with a learned potential, and not DFT (64 atoms): 26 s on one shared H100.", "rev-vdW-DF2 force constants of an adsorbate by finite differences in our DFT code (64 atoms): 345 s on 16 vCPUs (Intel Xeon)."]}